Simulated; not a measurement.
{"formula": "Ca2Bi2Se5", "space_group": "P-3m1", "property": "point defect", "of": {"defect": "Se vacancy", "site": ["Se", "2d", "1/3", "2/3", 0.4147]}, "method": {"name": "r²SCAN+rVV10 supercell at one k-point, searched from several starting structures in PBEsol, corrected for its size, and set against HSE06's band edges", "program": "VASP 6.6.1, with our DFT code for the band edges and the permittivity, and pydefect 0.10.1 for the correction", "known_error": "Seven anion vacancies' levels were 0.6 eV from measured ones on average; formation energies were 0.5 eV off for Schottky and Frenkel pairs, nearly all in halides, and a like calculation of neutral oxygen vacancies was 0.8 eV off."}, "notes": ["Charges from +2 to −2 were calculated, in a supercell of 63 atoms whose images lie 11.0 Å apart. There, at one mean-value k-point, away from Γ, VASP relaxed 16 defect structures with PBEsol, and then, with r²SCAN+rVV10, the best at each charge that the defect held. A relaxation stops, often at its first step in the second functional, once it is predicted to gain under 4 meV more in the first or 8 meV in the second, and that gain is counted. One that runs out of steps may have up to 50 meV left. The size correction (after Kumagai and Oba) uses a static permittivity of 12 to 37 by axis. Of three sites it is on the one that is lowest at a charge of +2, by 0.91 and 1.55 eV in PBEsol. Its other charges were started only there, and on another site its levels may differ.", "Only the nearest neighbours are listed, so longer bonds may be left out.", "The remaining notes are on the crystal's structure and ground state.", "The ground state's two gaps alone don't show whether spin–orbit coupling has inverted the bands.", "Without spin–orbit coupling, the gap in r²SCAN+rVV10 of a compound of Pb, Bi or Po can be far wider than the real one, as it is in PbTe and Bi₂Te₃.", "With spin–orbit coupling a gap in r²SCAN+rVV10 is usually too narrow, unless the bands are inverted, so it needn't be nearer the real one than the gap without."], "caution": "Some of these results are doubtful; see the notes after them.", "values": {"host_band_gap_eV": 1.44, "stable_charges": null, "transition_levels": [{"charges": "+2/+1", "above_valence_band_eV": null, "below_conduction_band_eV": null}, {"charges": "+1/0", "above_valence_band_eV": null, "below_conduction_band_eV": null}, {"charges": "0/-2", "above_valence_band_eV": 1.34, "below_conduction_band_eV": 0.1}], "formation_energy_with_fermi_level_at_valence_band_top_eV": {"+2": 0.01, "+1": null, "0": 1.43, "-1": 2.83, "-2": 4.11}, "formation_energy_with_fermi_level_in_mid_gap_eV": null, "growth_for_these_energies": {"favours_the_defect": "most", "chemical_potentials_from_elements_at_0_K_eV": {"Se": -0.73}, "in_equilibrium_with": ["the phases into which the crystal would decompose, in its place", "elemental Bi", "solid Bi₂Se₃ from the Materials Project"]}, "opposite_growth": {"chemical_potentials_from_elements_at_0_K_eV": {"Se": 0.0}, "in_equilibrium_with": ["the phases into which the crystal would decompose, in its place", "elemental Se"], "adds_to_formation_energy_eV": 0.73}, "unpaired_electrons": {"+2": 0, "+1": 1, "0": 0, "-2": 0}}, "structure": {"cell": {"a": 4.163, "c": 16.638}, "sites": [["Ca", "2d", "1/3", "2/3", 0.1027], ["Bi", "2c", 0, 0, 0.3227], ["Se", "1a", 0, 0, 0], ["Se", "2d", "1/3", "2/3", 0.4147], ["Se", "2d", "1/3", "2/3", 0.7955]], "relaxed_in": "r²SCAN+rVV10", "starting_structure": "a calculated one, made by putting other elements into a structure from the Materials Project or the Crystallography Open Database and relaxing it with the learned potential PET-OMat"}, "ground_state": {"method": "r²SCAN+rVV10", "program": "our DFT code", "energy_above_hull_meV_per_atom": 15, "magnetic_order": "none"}, "notes_on_the_results": {"notes": ["Aligned by the mean electrostatic potential, HSE06's valence-band top lies 0.20 eV below r²SCAN+rVV10's, and its conduction-band bottom 0.05 eV above r²SCAN+rVV10's, whose gap is 1.19 eV with the supercell's settings. These values leave out spin–orbit coupling, which narrows the ground state's gap by 0.69 eV. Unless it is said below, a deep level stays put while those edges move, so its depth changes by that edge's shift.", "The level (0/−2) takes more than one electron at once, but there the charge −1 lies 0.05 eV higher, so near that a negative U isn't shown.", "At a charge of +2, its 3 nearest Bi (at first 2.85 Å away) move about 0.2 Å outwards. At a charge of 0, its 3 nearest Bi (at first 2.85 Å away) move about 0.15 Å inwards. At a charge of −2, one Bi atom nearby moves 1.3 Å towards the site, and then has 2 Se at 2.86 to 3.34 Å and 2 Bi at 3.08 to 3.20 Å. At a charge of +1 the defect has the localised electron. 33% of its orbital is on one Bi, with 18% in all on two Se and 19% in all on two more Bi, up to 6.5 Å away. The first Bi's 5 bonds to Se, of 2.76 to 3.12 Å, change by between −0.04 and +0.32 Å. The Bi moves 0.27 Å relative to those neighbours.", "These energies put the crystal 15 meV per atom above its competing phases of other formulas, which is within the functional's error, so it is taken as level with them, which narrows the chemical potentials' range or fixes them.", "The following capture's numbers are only for information, and aren't settled, since the energy of one of its two charges isn't. At a charge of +1 the defect can capture a hole from the valence-band top, which frees 0.65 eV. The atoms then move, by 5.4 amu^½ Å in mass-weighted distance, and give 0.48 eV to phonons, so the emission peaks at 0.17 eV. Of that relaxation, 0.14 eV is the correction for the cell's size, mostly for the ions' polarisation beyond it. The motion and its forces are only those within the cell. By the forces that set off that motion, the phonons' mean energy is 14 meV, and so the Huang–Rhys factor is 34. That makes the band 0.19 eV wide at half its height in the cold, and 0.38 eV at 300 K. The two states' parabolas cross 0.02 eV up, which is the classical barrier to capture without light. Any error in HSE06's gap passes into these energies.", "That near the conduction-band bottom, and at so high a charge, (0/−2) may not lie in the gap at all, given the error of the correction for the cell's size.", "At a charge of +1 the electron is loosely trapped. In our tests such ones came out up to 1.1 eV deeper than in HSE06, so that charge's energy and levels aren't settled. That charge may be the lowest in mid-gap, so the energy there isn't settled. With the Fermi level at the conduction-band bottom, Bi on Se's site and a distant vacancy of Bi together cost 1.1 eV less, so there this vacancy may turn into such a pair.", "These numbers aren't settled, and are only for information. The charges that came out stable are +2, +1, 0 and −2. With the Fermi level at the valence-band top, the formation energy came out at 0.66 eV at a charge of +1. A localised carrier's energy is from an orbital of the distorted cell without it, and moves with its band edge from r²SCAN to HSE06. Counted from the valence-band top, the runs put the level (+2/+1) at 0.65 eV and the level (+1/0) at 0.77 eV. In mid-gap the formation energy came out at 1.38 eV."]}, "run_times": {"this_property": ["Our DFT code, r²SCAN single point, 2 runs (9 atoms): 6 s (36 k-points) and 13 s (225 k-points) on 4 vCPUs (AMD EPYC).", "Our DFT code, r²SCAN single point with band energies, 2 runs (9 atoms, 36 k-points): 7 s (bands at 5 k-points) and 18 s (bands at 59 k-points) on 4 vCPUs (AMD EPYC).", "Our DFT code, HSE06 single point (9 atoms, 98 k-points): 47 s on 16 vCPUs (AMD EPYC).", "Our DFT code, r²SCAN single point with band energies (9 atoms, 98 k-points, bands at 4 k-points): 9 s on 4 vCPUs (AMD EPYC).", "Our DFT code, r²SCAN DFPT Γ-point phonons, permittivity and Born charges with their ground state (9 atoms, 144 k-points, further k-points of its own for the field's response): 55 s on 16 vCPUs (AMD EPYC).", "pydefect, finite-size charge corrections, 24 runs: 2 to 5 s each on 4 vCPUs, summing to 86 s.", "Its runs, timed or not, include those on the perfect crystal, and any on an element, but not those behind its hull of competing phases."]}}